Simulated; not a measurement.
{"formula": "Y4Ag2GaAl", "space_group": "R-3m", "property": "surface energy and work function", "of": {"face": "(0 0 0 1)", "terminations": ["half a plane of Ag, with Y at 0.85 Å beneath it as cut", "half a plane of Ag, with Y at 1.23 Å beneath it as cut"]}, "method": {"name": "r²SCAN on a slab", "program": "dft", "known_error": "In our r²SCAN tests, work functions were 0.2 eV too low on average and up to 0.7 (37 faces of 16 crystals), and five elements' mean surface energies within 21% of measurement; compounds' are untested."}, "notes": ["The surface stress is rough: in our test on one face of a metal, it went from 0.8 to 1.9 N/m with the mesh and the thickness.", "The cut leaves half of one plane on each side, and a face that ends in a whole plane can have very different values.", "The slab's two sides differ, so its energy and stress are their means, and any pair of numbers is in the order of the terminations.", "The slab is bare and stoichiometric. A learned potential (PET-OMat) chose its cut and starting positions, from which r²SCAN relaxed it, with its middle held. A reconstruction may have been missed, and no other thickness was tried."], "values": {"mean_surface_energy_J_per_m2": 1.18, "work_function_eV": [2.88, 3.14], "mean_tensile_surface_stress_averaged_over_directions_N_per_m": 1.5, "outer_atoms_move_out_from_slab_middle_A": [{"Ag": -0.32}, {"Ag": -0.48}]}, "structure": {"cell": {"a": 5.12, "c": 25.112}, "sites": [["Y", "6c", 0, 0, 0.1227], ["Y", "6c", 0, 0, 0.3732], ["Ag", "6c", 0, 0, 0.2446], ["Ga", "3a", 0, 0, 0], ["Al", "3b", 0, 0, 0.5]], "relaxed_in": "r²SCAN", "starting_structure": "a calculated one from the Alexandria database", "slab": {"atoms": 32, "thickness_A": 16.7, "surface_cell": {"a": 5.12, "b": 8.87, "gamma": 90.0}}}, "ground_state": {"method": "r²SCAN", "program": "dft", "energy_above_hull_meV_per_atom": 16, "magnetic_order": "none"}, "notes_on_the_results": {"notes": ["The cut breaks 17.6 Y–Ag (3.06 to 3.23 Å), 13.2 Y–Y (3.61 Å), 6.6 Ag–Al (3.55 Å), 4.4 Y–Al (3.18 Å) and 4.4 Y–Ga (3.08 Å) bonds per nm², for the two new faces together.", "Another cut of this face gives 1.17 J/m², as the mean of its two sides."]}, "run_times": {"this_property": ["The learned potential PET-OMat, first guess at the structure, which DFT may not use (8 atoms): 10 s on 4 vCPUs (AMD EPYC).", "The learned potential PET-OMat, screening and relaxations of candidate slabs, 3 runs (at most 112 atoms): from 26 s (1 face) to 4.2 min (14 faces) on 16 vCPUs (AMD EPYC), summing to 5.2 min.", "r²SCAN relaxation in a fixed cell, 5 runs (cell with vacuum): from 23 s (16 atoms, 64 k-points, 5 steps) to 3.9 min (48 atoms, 20 k-points, 6 steps) on 16 vCPUs (Intel Xeon), summing to 12 min.", "r²SCAN single point, 9 runs: from 21 s (16 atoms, 121 k-points, cell with vacuum) to 2.7 min (48 atoms, 42 k-points, cell with vacuum) on 16 vCPUs (Intel Xeon), summing to 13 min.", "r²SCAN single point (8 atoms, 968 k-points): 84 s on 4 vCPUs (Intel Xeon).", "Together these used 8.1 vCPU-hours.", "These runs were for 5 cuts of its faces together."]}}